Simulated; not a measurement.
{"formula": "Ca2FeO3Br", "space_group": "P4/nmm", "property": "orbital make-up of the electronic states", "method": {"name": "r²SCAN+U+rVV10 (U = 2.5 eV on Fe), with Löwdin's projections of the states", "program": "our DFT code", "known_error": "In our tests on eleven compounds of Cr to Ni, VASP's U, which acts on other orbitals than our DFT code's, gave the d states 1 to 9 points more of the valence edge, in one made the lowest empty state another band's, and moved the d states' centre up by up to 0.4 eV and the anion's p down by up to 0.6 in the five where those were compared, while another choice of orbitals often changes a share by 10 to 60% of itself."}, "notes": ["Our DFT code projects the states on free atoms' orbitals, made orthogonal by Löwdin's method, and our own script averages over energy, so counts and shares are approximate.", "A shell's centre is the mean energy of the middle 80% of its filled states, over all its element's atoms, and its marks are the means around their 10% and 90% points. Its count includes its share of the bonds, so a formally empty shell has one too.", "What a shell has below the lowest energy that is counted, as in the 2s bands of N, O and F, is left out, so its count can be short.", "Energies are from the valence-band top, and states are counted down to −12 eV. A shell may have gaps between its marks, so its centre is a mean and needn't be a level. Weight in a distant band can pull a mark far out, and the centre too.", "The U lowers the filled states of the shell that it acts on and raises the empty ones, so these figures depend on its size.", "The shares of the highest filled and the lowest empty state are means over any states that are degenerate with them. Those within 0.3 eV can differ, since a flatter band nearby can outweigh that state.", "The rest of the states lies in shells that aren't named, such as most elements' outer s, or in no orbital, as between the atoms. Most metals' empty p shells aren't projected on, so their neighbours' counts and shares take in part of that weight.", "The empty d shell of Ca is projected on for the shares, and not for the counts.", "The d shell of Ca is wide enough to take in part of the neighbours' states, so its weight in the filled states can be too high.", "These states are calculated without spin–orbit coupling, which would split Br 4p.", "The remaining notes are on the crystal's structure and ground state.", "In our tests on oxides, the gap in r²SCAN with a U missed measured ones by 0.5 eV on average, and was about as often too wide as too narrow.", "r²SCAN+U+rVV10 can choose the wrong magnetic order, or give one to a crystal that really has none."], "structure": {"origin_choice": 2, "cell": {"a": 3.828, "c": 14.702}, "sites": [["Ca", "2c", 0.25, 0.25, 0.0873], ["Ca", "2c", 0.25, 0.25, 0.314], ["Fe", "2c", 0.25, 0.25, 0.8081], ["O", "2c", 0.25, 0.25, 0.9366], ["O", "4f", 0.75, 0.25, 0.2146], ["Br", "2c", 0.25, 0.25, 0.5926]], "relaxed_in": "r²SCAN+U+rVV10 (U = 2.5 eV on Fe)", "starting_structure": "a calculated one from the Materials Cloud three-dimensional crystals database, as copied in the data set Massive Atomic Diversity"}, "values": {"filled_shells": {"Fe 3d": {"electrons_per_atom": 5.7, "centre_eV": -5.3, "lower_mark_eV": -6.6, "upper_mark_eV": -1.3}, "O 2p": {"electrons_per_atom": 5.3, "centre_eV": -2.57, "lower_mark_eV": -5.2, "upper_mark_eV": -0.9}, "Br 4p": {"electrons_per_atom": 5.7, "centre_eV": -2.13, "lower_mark_eV": -3.4, "upper_mark_eV": -1.2}}, "shares_within_0.3_eV_of_the_valence_band_top_percent": {"O 2p": 63, "Fe 3d": 29, "Br 4p": 3, "Ca 3d": 1, "the rest": 4}, "shares_within_0.3_eV_of_the_conduction_band_bottom_percent": {"Fe 3d": 84, "O 2p": 11, "Ca 3d": 3, "the rest": 2}, "shares_of_the_highest_filled_state_percent": {"O 2p": 68, "Fe 3d": 27, "Br 4p": 1, "the rest": 3}, "shares_of_the_lowest_empty_state_percent": {"Fe 3d": 82, "O 2p": 11, "Ca 3d": 6, "the rest": 1}}, "ground_state": {"method": "r²SCAN+U+rVV10", "program": "our DFT code", "energy_above_hull_meV_per_atom": 0, "magnetic_order": "antiferromagnetic"}, "run_times": {"this_property": ["Our DFT code, r²SCAN+U+rVV10 single point with density of states, 2 runs (28 atoms, 75 k-points, 400-point k-mesh for the density of states, spin-polarised): 99 s to 1.7 min each on 16 vCPUs (AMD EPYC).", "Of these, the runs added for the analysis of the shells (methods run: r²SCAN+U+rVV10) used 26 vCPU-minutes.", "Of these, the runs added for the analysis of the band edges (methods run: r²SCAN+U+rVV10) used 27 vCPU-minutes.", "A calculation may also rest on runs that weren't added for it."]}}